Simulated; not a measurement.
{"formula": "MnCO3", "space_group": "R-3c", "property": "the elastic constants, and the bulk, shear and Young's moduli", "method": {"name": "small strains, starting from the crystal as relaxed in RPBE", "program": "our DFT code", "run_in": "RPBE", "as_run": ["Our DFT code strained the relaxed crystal, in RPBE."], "by_quantity": ["bulk modulus: RPBE, Hill's mean"], "in_general": "The cell is strained slightly along each independent direction, its atoms are relaxed, and the elastic constants are read from the stresses, in the ground state's own method and magnetic order. The moduli are Hill's means for a dense polycrystal at 0 K. They say how a perfect crystal gives at first, and nothing of when it yields or breaks. Our DFT code, VASP or ABINIT gives the forces and stresses, and our own scripts fit the constants to them. Outside our DFT code they also relax the atoms, and they correct VASP's stress for its cutoff."}, "notes": ["Our DFT code strained the relaxed crystal, in RPBE."], "values": {"bulk_modulus_in_GPa": 83, "shear_modulus_in_GPa": 36, "Young's_modulus_in_GPa": 94}, "structure": {"cell": {"a": 4.861, "c": 16.245}, "sites": [["Mn", "6b", 0, 0, 0], ["C", "6a", 0, 0, 0.25], ["O", "18e", 0.2678, 0, 0.25]], "relaxed_in": "RPBE", "starting_structure": "a measured one from the Crystallography Open Database"}, "notes_on_the_results": {"notes": ["Elastic constants in GPa (atoms relaxed under strains of about 1%, x along a and y in the plane of a and b): C₁₁ = 163, C₁₂ = 73.4, C₁₃ = 50.4, C₃₃ = 103, C₄₄ = 27.6, C₁₄ = 5.2.", "A polycrystal, by Hill's mean: bulk modulus 83.3 GPa, shear modulus 35.6 GPa, Young's modulus 93.6 GPa, Poisson's ratio 0.31."]}, "run_times": {"this_calculation": ["Our DFT code, RPBE relaxation in a fixed cell for the elastic constants, 5 runs (10 atoms, 196 k-points, spin-polarised): from 4 s (3 steps) to 40 s (6 steps) on 16 vCPUs (AMD EPYC), summing to 1.9 min."]}}